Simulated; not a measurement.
{"formula": "TaVMo14", "space_group": "Cmmm", "property": "optical response and colour of a metal", "method": {"name": "r²SCAN", "program": "dft", "known_error": "In our tests on 21 metals, its reflectance near 633 nm missed the measured one by 4 percentage points in the median, but by 19 to 28 in copper, TiN and AuAl₂, and in an earlier test by 38 in VN."}, "notes": ["The spectrum is that of independent particles, without local fields or spin–orbit coupling. The free electrons' damping isn't calculated, but taken as 0.1 eV. The transitions between bands are smeared by 0.1 eV, and their lifetimes, which would smooth peaks and dips, are left out.", "A reflectance is a flat surface's at normal incidence, and the colour is that of its mirror reflection in daylight. They and ε are means over polarisations. The film is free-standing and has that mean ε, and the sunlight is AM1.5G. The sphere is far smaller than the wavelength, and a value for a range is a mean over photon energy.", "The lowest plasmon is taken as the first energy at which ε₁ rises through zero with an ε₂ under 2, or under 5 if that zero is sharp. The strongest peak of energy loss can lie far higher. Over 8 eV ε₁ often grazes zero, so the plasmon can be many eV wide, and another zero could have counted. Its energy hasn't been tested against measurement."], "values": {"unscreened_plasma_energy_of_free_electrons_eV": 7.58, "least_unscreened_plasma_energy_over_polarisations_eV": 7.36, "polarisation_of_plasmon_and_onset": "none, as they are those of the mean ε", "lowest_plasmon_eV": 11.12, "interband_onset_eV": null, "reflectance_percent": {"450 nm": 59, "550 nm": 59, "633 nm": 60, "650 nm": 61}, "permittivity_at_633_nm": {"ε1": -0.71, "ε2": 30}, "interband_ε2": {"0.5 eV": 28, "0.75 eV": 23, "1 eV": 27, "1.25 eV": 31, "1.5 eV": 32, "2 eV": 29, "3 eV": 23, "5 eV": 19}, "plasmonic_quality_−ε1/ε2_at_633_nm": 0.02, "colour_CIELAB": {"L*": 81, "a*": 0, "b*": 0, "C*": 0}, "sunlight_absorbed_by_an_opaque_piece_percent": 34, "daylight_through_a_10_nm_film_percent": 14, "width_of_hyperbolic_range_eV": 0.0, "absorption_of_a_small_sphere_in_water_um2_per_um3": {"400 to 700 nm": 9.4, "700 to 1350 nm": 4.0}, "mean_interband_ε2_from_800_to_2500_nm": 28}, "structure": {"cell": {"a": 6.295, "b": 8.911, "c": 8.906}, "sites": [["Ta", "2a", 0, 0, 0], ["V", "2b", 0.5, 0, 0], ["Mo", "2c", 0.5, 0, 0.5], ["Mo", "2d", 0, 0, 0.5], ["Mo", "4e", 0.25, 0.25, 0], ["Mo", "4f", 0.25, 0.25, 0.5], ["Mo", "8n", 0, 0.2506, 0.2492], ["Mo", "8o", 0.2525, 0, 0.2512]], "relaxed_in": "r²SCAN", "starting_structure": "a calculated one from the Alexandria database"}, "ground_state": {"method": "r²SCAN", "program": "dft", "energy_above_hull_meV_per_atom": 7, "magnetic_order": "none"}, "notes_on_the_results": {"notes": ["The free electrons' plasma energy is 7.58 eV (7.7 along a, 7.7 along b and 7.4 along c). The mean ε₁ first rises through zero at 2.02 eV, but with an ε₂ of 29 that is too damped to count as a plasmon. The lowest zero that is sharp, or has little loss, is the plasmon at 11.12 eV.", "Up to 8 eV, the mean ε₂ of the transitions between bands has a local peak of 32 at 1.4 eV. It is already over 1 at 0.3 eV, the lowest energy that is looked at, so no onset is given. A clear window, in which it stays under 1 just above the plasmon, is looked for only where the plasmon lies under 5 eV.", "The absorption of a small sphere of it in water has no strong, clear peak between 0.5 and 5 eV, but rises to 23 μm² per μm³ by 5 eV. The sphere's plasmon needs ε₁ near −3.5 and a small ε₂.", "From 3.30 eV to 3.40 eV, ε₁ is negative for one polarisation and positive for another, and that is the widest of several such stretches. But to count as hyperbolic it has to be larger in size than ε₂ in both, and no such range is 0.05 eV wide. Within that stretch it comes nearest at 3.36 eV, where ε is −0.32 + 22i along a, 0.21 + 23i along b and 0.32 + 22i along c."]}, "run_times": {"this_property": ["r²SCAN single point with independent-particle optics (16 atoms, 256 k-points, 274 bands, k·p interpolation between the k-points): 8.3 min on 4 vCPUs (Intel Xeon)."]}}